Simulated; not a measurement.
{"material": "P2₁/c MoO₂(10-1) on Fd-3m LiGa(111)", "family": "joints between two conductors", "design": {"substrate": "LiGa", "film": "MoO2", "fit": 1}, "method": "One abrupt interface between two stoichiometric slabs in vacuum, at 0 K, with the film strained to the substrate. Indices are on the axes of each space group's standard setting. Each crystal was relaxed beforehand in r²SCAN+rVV10 in VASP. The learned potential PET-MAD ranked its faces and endings, and with D3 chose the arrangement, and but for magnetic metals and some other magnets set the film's thinning and inner displacements and each slab's far face, which DFT holds as they are. r²SCAN+rVV10 in our DFT code (PAW, 480 eV, dipole correction) relaxed up to 6 Å on each side of the interface, and the same atoms of each slab alone, for up to three pairs of endings. The values are those of the pair with the highest work of separation less the cost of its two cuts, which is the potential's less what the bare slabs gain in DFT.", "check_against_measurements": {"summary": "The works were compared with published values for 30 pairs. The 6 pairs of solid elements, whose values rest on estimated surface energies, were 0.27 J/m² off (root mean square), but the 24 of a metal on a carbide, nitride or boride, mostly measured as liquid drops and then raised by 28% (the median by which the solid metals' calculated surface energies exceed their liquids' measured surface tensions), were 1.3 J/m² too high on average, and their differences hardly beat predicting none (1.15 against 1.26 J/m²). The work functions of 41 faces, nearly all of elements, were 0.31 eV off, and 0.11 eV too low on average. Works between other compounds, and the distance, are unchecked. About a fifth of the library was added after this comparison: most of its magnets, ordered alloys and semimetals, every crystal of over 24 atoms, and those with Pr, Nd or a noble gas.", "properties": {"work of separation": {"bar": "missed, with an error in a change of 1.18 J/m², against a bar of 0.45 and 1.44 for predicting no change", "least_change_taken_as_resolved": "1.45 J/m²"}, "contact potential": {"bar": "missed, with an error in a change of 0.41 eV, against a bar of 0.30 and 0.82 for predicting no change", "least_change_taken_as_resolved": "0.45 eV"}}}, "warnings": ["MoO₂ is taken to have no magnetic order, and so has no spin here, whether or not r²SCAN would give it a moment.", "Nothing tests how far the two crystals would react in time, or whether this interface could be grown. Other faces, endings or oxygen contents can give very different values."], "caution": "Some of these results are doubtful; see the notes after them.", "substrate": {"formula": "LiGa", "space_group": "Fd-3m", "lattice_lengths_A": [6.139, 6.139, 6.139], "face": "(111)", "cells_in_the_ending": 1, "outer_planes_before_relaxing": "Li, Ga at 0.9 Å, Ga at 1.8 Å, Li at 2.7 Å", "on_the_relaxed_bare_face": "each element's outermost atom lies at a depth of 0.0 Å for Li and 1.1 Å for Ga", "bare_work_function_eV": 3.13}, "film": {"formula": "MoO2", "space_group": "P2_1/c", "lattice_lengths_A": [5.534, 4.865, 5.636], "face": "(10-1)", "cells_in_the_ending": 1, "outer_planes_before_relaxing": "O₂, Mo₂ at 1.1 Å, O₂ at 2.2 Å, O₂ at 2.5 Å (the cut goes through a plane of O₃, and leaves it partly filled, with O₂)", "on_the_relaxed_bare_face": "each element's outermost atom lies at a depth of 0.0 Å for O and 1.2 Å for Mo", "note": "The lattice lengths are the unstrained crystal's, and the bare levels the strained film's.", "bare_work_function_eV": 4.75}, "fit": "4 cells of MoO₂(10-1) on 7 of LiGa(111), with [1-21] along [2-31], in 114.2 Å² and 232 atoms; the film is strained by +3.1% and +2.2% in the plane and −3.5% along its normal", "values": {"work_of_separation_J_per_m2": 1.03, "shortest_distance_across_A": 1.82, "contact_potential_eV": 1.62}, "standard_errors": {}, "definitions": {"work_of_separation_J_per_m2": "The energy to part the interface into two relaxed slabs, with the film still strained.", "shortest_distance_across_A": "The shortest distance between an atom of the substrate and one of the film.", "contact_potential_eV": "The film's work function less the substrate's, on the bare faces that join."}, "search": ["the learned potential PET-MAD, with D3's dispersion, relaxed 32 placings, and has a work of separation of 0.98 J/m² for this one", "LiGa ends, before relaxing and in one cell of its face, in Li, Ga at 0.9 Å, Ga at 1.8 Å, Li at 2.7 Å", "MoO₂ ends, before relaxing and in one cell of its face, in O₂, Mo₂ at 1.1 Å, O₂ at 2.2 Å, O₂ at 2.5 Å (the cut goes through a plane of O₃, and leaves it partly filled, with O₂)"], "other_endings": [], "bonding": "shortest distance across 1.82 Å (O–Li, the film's atom first); contacts within 1.17 times their covalent radii and 0.7 Å of both atoms' shortest: O–Li 9.6 per nm² at 1.82–1.99 Å", "structure": {"cell_A": [[-2.17, 11.278, 0.0], [-8.682, -7.519, 0.0], [0.0, 0.0, 40.96]], "symbols": "Li Ga Ga Li Li Ga Ga Li Li Ga Ga Li Li Ga Ga Li Li Ga Ga Li Li Ga Ga Li Li Ga Ga Li Li Ga Ga Li Li Ga Ga Li Li Ga Ga Li Li Ga Ga Li Li Ga Ga Li Li Ga Ga Li Li Ga Ga Li Li Ga Ga Li Li Ga Ga Li Li Ga Ga Li Li Ga Ga Li Li Ga Ga Li Li Ga Ga Li Li Ga Ga Li Li Ga Ga Li Li Ga Ga Li Li Ga Ga Li Li Ga Ga Li Li Ga Ga Li Li Ga Ga Li Li Ga Ga Li O O Mo Mo O O O O Mo Mo O O O O Mo Mo O O O O Mo Mo O O O O Mo Mo O O O O Mo Mo O O O O Mo Mo O O O O Mo Mo O O O O Mo Mo O O O O Mo Mo O O O O Mo Mo O O O O Mo Mo O O O O Mo Mo O O O O Mo Mo O O O O Mo Mo O O O O Mo Mo O O O O Mo Mo O O O O Mo Mo O O O O Mo Mo O O O O Mo Mo O O", "substrate_atoms": 112, "positions_from_the_learned_potential_A": [[-6.51, -3.76, 6.81], [-4.34, -2.51, 7.85], [-6.51, -1.26, 8.57], [-6.51, -3.76, 9.55], [-4.35, -2.51, 10.5], [-6.51, -1.26, 11.38], [-6.51, -3.76, 12.26], [-4.34, -2.51, 13.15], [-6.51, -1.25, 14.04], [-6.51, -3.76, 14.92], [-4.34, -2.51, 15.81], [-6.48, -1.23, 16.66], [-6.54, -3.76, 17.66], [-4.37, -2.54, 18.54], [-6.5, -1.27, 19.27], [-4.45, -1.44, 21.04], [-8.68, 0.0, 6.81], [-6.51, 1.25, 7.85], [-8.68, 2.5, 8.57], [-8.68, -0.0, 9.55], [-6.52, 1.25, 10.5], [-8.68, 2.5, 11.38], [-8.68, 0.0, 12.26], [-6.51, 1.25, 13.15], [-8.68, 2.51, 14.04], [-8.68, 0.0, 14.92], [-6.51, 1.26, 15.82], [-8.68, 2.5, 16.63], [-8.67, -0.0, 17.75], [-6.52, 1.25, 18.61], [-8.71, 2.56, 19.22], [-6.67, 2.73, 21.11], [-4.34, 0.0, 6.81], [-2.17, 1.25, 7.85], [-4.34, 2.5, 8.57], [-4.34, -0.0, 9.55], [-2.18, 1.25, 10.5], [-4.34, 2.5, 11.38], [-4.34, 0.0, 12.26], [-2.17, 1.25, 13.15], [-4.34, 2.51, 14.04], [-4.34, 0.0, 14.92], [-2.18, 1.25, 15.84], [-4.36, 2.51, 16.64], [-4.33, 0.02, 17.85], [-2.16, 1.28, 18.71], [-4.33, 2.5, 19.27], [-1.99, 3.9, 20.69], [-6.51, 3.76, 6.81], [-4.34, 5.01, 7.85], [-6.51, 6.26, 8.57], [-6.51, 3.76, 9.55], [-4.35, 5.01, 10.5], [-6.51, 6.26, 11.38], [-6.51, 3.76, 12.26], [-4.34, 5.01, 13.15], [-6.51, 6.27, 14.04], [-6.51, 3.76, 14.92], [-4.34, 5.01, 15.8], [-6.49, 6.27, 16.61], [-6.54, 3.76, 17.8], [-4.31, 5.0, 18.51], [-6.45, 6.24, 19.21], [-4.49, 4.86, 21.2], [-0.0, 0.0, 6.81], [-8.68, 5.01, 7.85], [-8.68, -5.02, 8.57], [-0.0, -0.0, 9.55], [-8.69, 5.01, 10.5], [-8.68, -5.01, 11.38], [0.0, 0.0, 12.26], [-8.68, 5.01, 13.15], [-8.68, -5.01, 14.04], [0.0, 0.0, 14.92], [-8.67, 5.02, 15.83], [-8.68, -5.02, 16.6], [-8.68, -7.5, 17.74], [-8.68, 5.04, 18.67], [-8.68, -4.99, 19.19], [-6.5, -3.88, 20.55], [-2.17, 3.76, 6.81], [-8.68, -2.51, 7.85], [-2.17, 6.26, 8.57], [-2.17, 3.76, 9.55], [-8.69, -2.51, 10.5], [-2.17, 6.26, 11.38], [-2.17, 3.76, 12.26], [-8.68, -2.51, 13.15], [-2.17, 6.27, 14.04], [-2.17, 3.76, 14.92], [-8.68, -2.5, 15.84], [-2.19, 6.28, 16.55], [-2.12, 3.75, 17.69], [-8.66, -2.49, 18.69], [-2.17, 6.3, 19.13], [-8.16, 0.33, 20.86], [-4.34, 7.52, 6.81], [-2.17, 8.77, 7.85], [-2.17, -1.26, 8.57], [-4.34, 7.52, 9.55], [-2.18, 8.77, 10.5], [-2.17, -1.26, 11.38], [-4.34, 7.52, 12.26], [-2.17, 8.77, 13.15], [-2.17, -1.25, 14.04], [-4.34, 7.52, 14.92], [-2.17, 8.77, 15.83], [-2.18, -1.26, 16.54], [-4.3, 7.55, 17.85], [-2.14, 8.8, 18.67], [-2.17, -1.26, 19.12], [-0.21, 0.2, 20.83], [-5.91, -4.99, 34.15], [-9.77, 4.04, 33.79], [-4.85, -4.08, 32.86], [-6.81, -5.86, 32.69], [-8.71, -6.01, 31.97], [-6.52, -4.07, 31.78], [-6.01, 6.19, 31.64], [-8.03, 4.33, 31.49], [-1.06, 2.5, 30.53], [-6.26, 4.65, 30.39], [-7.96, -4.68, 29.54], [-5.62, -2.83, 29.37], [-9.5, 3.73, 29.3], [-7.32, 5.73, 29.11], [-7.04, -5.88, 28.24], [-0.2, -0.08, 28.05], [-6.43, -4.17, 27.17], [-8.6, -5.93, 27.0], [-8.12, 4.4, 26.93], [-5.8, 6.24, 26.74], [-7.49, -3.09, 25.91], [-8.35, 2.81, 25.78], [-5.72, -2.77, 24.8], [-7.77, -4.64, 24.63], [-7.18, 5.6, 24.42], [-9.39, 3.83, 24.38], [-4.79, -3.84, 23.61], [-6.75, -5.66, 23.49], [-8.21, -6.44, 22.35], [-5.84, -4.55, 22.12], [-4.82, 2.53, 34.15], [-6.51, 0.28, 33.79], [-3.76, 3.44, 32.86], [-5.72, 1.66, 32.69], [-7.62, 1.51, 31.97], [-5.43, 3.45, 31.78], [-2.76, 2.43, 31.64], [-4.77, 0.57, 31.49], [-8.66, 2.5, 30.53], [-3.01, 0.89, 30.39], [-6.87, 2.84, 29.54], [-4.54, 4.69, 29.37], [-6.24, -0.03, 29.3], [-4.07, 1.98, 29.11], [-5.96, 1.64, 28.24], [-7.8, -0.08, 28.05], [-5.34, 3.35, 27.18], [-7.52, 1.59, 27.01], [-4.87, 0.64, 26.93], [-2.54, 2.47, 26.76], [-6.39, 4.42, 25.91], [-5.1, -0.94, 25.77], [-4.61, 4.74, 24.81], [-6.65, 2.85, 24.68], [-3.92, 1.86, 24.5], [-6.13, 0.03, 24.29], [-3.75, 3.61, 23.58], [-5.62, 1.9, 23.47], [-7.19, 1.22, 22.33], [-5.27, 3.47, 22.24], [-9.17, -1.23, 34.15], [-2.17, 4.04, 33.79], [-8.11, -0.32, 32.86], [-1.38, 5.42, 32.69], [-3.28, 5.27, 31.97], [-9.77, -0.31, 31.78], [-7.1, -1.33, 31.64], [-9.11, -3.18, 31.49], [-4.32, 6.26, 30.53], [-7.35, -2.87, 30.39], [-2.53, 6.6, 29.54], [-8.88, 0.93, 29.37], [-1.9, 3.73, 29.3], [-8.41, -1.78, 29.11], [-1.62, 5.4, 28.24], [-3.46, 3.68, 28.05], [-9.68, -0.42, 27.17], [-3.17, 5.36, 27.0], [-9.21, -3.12, 26.94], [-6.89, -1.29, 26.75], [-2.06, 8.17, 25.9], [-0.77, 2.83, 25.77], [-8.96, 0.99, 24.79], [-2.34, 6.63, 24.59], [-8.3, -1.9, 24.47], [-1.81, 3.84, 24.33], [-8.03, -0.1, 23.61], [-1.3, 5.61, 23.45], [-2.79, 4.72, 22.21], [-9.01, -0.83, 22.1], [-1.57, -1.23, 34.15], [-5.43, 7.8, 33.79], [-0.51, -0.32, 32.86], [-2.47, -2.1, 32.69], [-4.37, -2.25, 31.97], [-2.17, -0.31, 31.78], [-10.36, 2.43, 31.64], [-3.69, 8.09, 31.49], [-5.41, -1.26, 30.53], [-1.92, 8.41, 30.39], [-3.62, -0.92, 29.54], [-1.28, 0.93, 29.37], [-5.16, 7.49, 29.3], [-2.98, 9.49, 29.11], [-2.7, -2.12, 28.24], [-4.54, -3.84, 28.05], [-2.08, -0.41, 27.18], [-4.27, -2.16, 27.0], [-3.79, 8.16, 26.91], [-10.14, 2.45, 26.76], [-3.14, 0.67, 25.92], [-4.01, 6.57, 25.76], [-1.36, 1.0, 24.79], [-3.4, -0.88, 24.65], [-2.83, 9.36, 24.45], [-5.05, 7.59, 24.3], [-0.42, -0.11, 23.64], [-2.38, -1.87, 23.46], [-3.97, -2.49, 22.41], [-1.41, -0.83, 22.1]], "relaxed_positions_A": [[-6.51, -3.76, 6.81], [-4.34, -2.51, 7.85], [-6.51, -1.26, 8.57], [-6.51, -3.76, 9.55], [-4.35, -2.51, 10.5], [-6.51, -1.26, 11.38], [-6.51, -3.76, 12.26], [-4.34, -2.51, 13.15], [-6.51, -1.25, 14.04], [-6.51, -3.76, 14.92], [-4.33, -2.51, 15.81], [-6.46, -1.25, 16.73], [-6.55, -3.81, 17.74], [-4.36, -2.57, 18.55], [-6.48, -1.27, 19.4], [-4.33, -1.4, 21.08], [-8.68, 0.0, 6.81], [-6.51, 1.25, 7.85], [-8.68, 2.5, 8.57], [-8.68, -0.0, 9.55], [-6.52, 1.25, 10.5], [-8.68, 2.5, 11.38], [-8.68, 0.0, 12.26], [-6.51, 1.25, 13.15], [-8.68, 2.51, 14.04], [-8.68, 0.0, 14.92], [-6.5, 1.26, 15.84], [-8.67, 2.5, 16.67], [-8.65, -0.04, 17.81], [-6.5, 1.22, 18.69], [-8.71, 2.52, 19.31], [-6.79, 2.82, 21.25], [-4.34, 0.0, 6.81], [-2.17, 1.25, 7.85], [-4.34, 2.5, 8.57], [-4.34, -0.0, 9.55], [-2.18, 1.25, 10.5], [-4.34, 2.5, 11.38], [-4.34, 0.0, 12.26], [-2.17, 1.25, 13.15], [-4.34, 2.51, 14.04], [-4.34, 0.0, 14.92], [-2.16, 1.25, 15.86], [-4.34, 2.49, 16.7], [-4.32, -0.0, 17.89], [-2.17, 1.26, 18.8], [-4.34, 2.48, 19.36], [-2.08, 3.83, 20.71], [-6.51, 3.76, 6.81], [-4.34, 5.01, 7.85], [-6.51, 6.26, 8.57], [-6.51, 3.76, 9.55], [-4.35, 5.01, 10.5], [-6.51, 6.26, 11.38], [-6.51, 3.76, 12.26], [-4.34, 5.01, 13.15], [-6.51, 6.27, 14.04], [-6.51, 3.76, 14.92], [-4.33, 5.0, 15.82], [-6.46, 6.27, 16.64], [-6.54, 3.73, 17.86], [-4.31, 4.95, 18.58], [-6.46, 6.23, 19.25], [-4.53, 4.88, 21.34], [-0.0, 0.0, 6.81], [-8.68, 5.01, 7.85], [-8.68, -5.02, 8.57], [-0.0, -0.0, 9.55], [-8.69, 5.01, 10.5], [-8.68, -5.01, 11.38], [0.0, 0.0, 12.26], [-8.68, 5.01, 13.15], [-8.68, -5.01, 14.04], [0.0, 0.0, 14.92], [-8.66, 5.02, 15.86], [-8.67, -5.03, 16.64], [-8.67, -7.51, 17.8], [-8.67, 4.99, 18.79], [-8.68, -5.02, 19.3], [-6.5, -3.79, 20.71], [-2.17, 3.76, 6.81], [-8.68, -2.51, 7.85], [-2.17, 6.26, 8.57], [-2.17, 3.76, 9.55], [-8.69, -2.51, 10.5], [-2.17, 6.26, 11.38], [-2.17, 3.76, 12.26], [-8.68, -2.51, 13.15], [-2.17, 6.27, 14.04], [-2.17, 3.76, 14.92], [-8.67, -2.5, 15.86], [-2.17, 6.29, 16.57], [-2.1, 3.73, 17.72], [-8.64, -2.53, 18.81], [-2.16, 6.27, 19.16], [-8.23, 0.33, 21.0], [-4.34, 7.52, 6.81], [-2.17, 8.77, 7.85], [-2.17, -1.26, 8.57], [-4.34, 7.52, 9.55], [-2.18, 8.77, 10.5], [-2.17, -1.26, 11.38], [-4.34, 7.52, 12.26], [-2.17, 8.77, 13.15], [-2.17, -1.25, 14.04], [-4.34, 7.52, 14.92], [-2.16, 8.78, 15.83], [-2.17, -1.28, 16.54], [-4.3, 7.5, 17.9], [-2.13, 8.77, 18.69], [-2.18, -1.3, 19.12], [-0.4, 0.11, 20.95], [-5.96, -4.93, 34.28], [-9.82, 4.09, 33.92], [-4.9, -4.02, 33.0], [-6.86, -5.81, 32.83], [-8.76, -5.95, 32.1], [-6.56, -4.01, 31.91], [-6.06, 6.24, 31.78], [-8.08, 4.39, 31.63], [-1.11, 2.56, 30.66], [-6.31, 4.71, 30.53], [-8.01, -4.62, 29.67], [-5.67, -2.77, 29.5], [-9.55, 3.79, 29.43], [-7.37, 5.79, 29.25], [-7.09, -5.82, 28.37], [-0.25, -0.02, 28.19], [-6.5, -4.1, 27.29], [-8.66, -5.85, 27.15], [-8.16, 4.48, 27.03], [-5.86, 6.31, 26.85], [-7.55, -3.03, 26.01], [-8.37, 2.87, 25.92], [-5.72, -2.69, 24.91], [-7.81, -4.62, 24.77], [-7.24, 5.64, 24.44], [-9.37, 3.78, 24.44], [-4.78, -3.77, 23.73], [-6.88, -5.7, 23.61], [-8.19, -6.52, 22.35], [-5.98, -4.47, 22.34], [-4.87, 2.59, 34.28], [-6.56, 0.33, 33.92], [-3.81, 3.5, 33.0], [-5.77, 1.71, 32.83], [-7.67, 1.57, 32.1], [-5.48, 3.51, 31.91], [-2.81, 2.48, 31.78], [-4.82, 0.63, 31.63], [-8.71, 2.56, 30.66], [-3.06, 0.95, 30.53], [-6.92, 2.9, 29.67], [-4.58, 4.75, 29.5], [-6.29, 0.03, 29.43], [-4.12, 2.03, 29.25], [-6.01, 1.7, 28.37], [-7.85, -0.02, 28.19], [-5.41, 3.42, 27.32], [-7.58, 1.67, 27.18], [-4.92, 0.71, 27.05], [-2.59, 2.54, 26.89], [-6.43, 4.48, 26.02], [-5.13, -0.87, 25.89], [-4.64, 4.78, 24.95], [-6.65, 2.87, 24.86], [-3.99, 1.91, 24.64], [-6.09, 0.07, 24.38], [-3.78, 3.64, 23.7], [-5.67, 1.96, 23.58], [-7.2, 1.26, 22.39], [-5.38, 3.54, 22.37], [-9.21, -1.17, 34.28], [-2.22, 4.09, 33.92], [-8.15, -0.26, 33.0], [-1.43, 5.47, 32.83], [-3.33, 5.33, 32.1], [-9.82, -0.25, 31.91], [-7.15, -1.28, 31.78], [-9.16, -3.13, 31.63], [-4.37, 6.32, 30.66], [-7.4, -2.81, 30.53], [-2.58, 6.66, 29.67], [-8.93, 0.99, 29.5], [-1.95, 3.79, 29.43], [-8.46, -1.73, 29.25], [-1.67, 5.46, 28.37], [-3.5, 3.73, 28.19], [-9.75, -0.35, 27.29], [-3.23, 5.43, 27.16], [-9.25, -3.03, 27.04], [-6.95, -1.21, 26.84], [-2.12, 8.22, 26.0], [-0.81, 2.9, 25.9], [-8.96, 1.04, 24.93], [-2.36, 6.64, 24.73], [-8.31, -1.88, 24.43], [-1.86, 3.83, 24.47], [-8.0, -0.0, 23.75], [-1.41, 5.59, 23.56], [-2.78, 4.67, 22.27], [-9.05, -0.77, 22.32], [-1.62, -1.17, 34.28], [-5.48, 7.85, 33.92], [-0.56, -0.26, 33.0], [-2.51, -2.05, 32.83], [-4.42, -2.19, 32.1], [-2.22, -0.25, 31.91], [-10.4, 2.48, 31.78], [-3.73, 8.15, 31.63], [-5.45, -1.2, 30.66], [-1.97, 8.46, 30.53], [-3.67, -0.86, 29.67], [-1.33, 0.99, 29.5], [-5.2, 7.55, 29.43], [-3.03, 9.55, 29.25], [-2.75, -2.06, 28.37], [-4.59, -3.78, 28.19], [-2.14, -0.36, 27.32], [-4.32, -2.09, 27.16], [-3.83, 8.22, 27.01], [-10.2, 2.54, 26.85], [-3.2, 0.72, 26.03], [-4.04, 6.61, 25.88], [-1.38, 1.07, 24.92], [-3.42, -0.87, 24.8], [-2.86, 9.39, 24.45], [-5.04, 7.54, 24.37], [-0.4, -0.03, 23.78], [-2.51, -1.92, 23.6], [-3.91, -2.61, 22.36], [-1.51, -0.77, 22.31]], "largest_force_eV_per_A": 0.071}, "notes_on_the_results": {"warnings": ["The joined cell has rearranged, moving an atom of Li in LiGa by 2.9 Å, and another search could end elsewhere."]}, "run_times": ["structure search with the learned potential PET-MAD and D3 (232 atoms): 505 s on 16 vCPUs (AMD EPYC).", "r²SCAN+rVV10 relaxation of a slab in our DFT code, 3 runs (112 to 232 atoms): 230 to 2,906 s each on 16 vCPUs (Intel Xeon).", "r²SCAN+rVV10 single point of a slab in our DFT code (232 atoms): 403 s on 60 vCPUs (Intel Xeon).", "r²SCAN+rVV10 single point of a slab in our DFT code, 2 runs (112 to 120 atoms): 220 to 267 s each on 16 vCPUs (Intel Xeon)."]}